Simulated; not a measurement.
{"formula": "Sc2ZnAl3", "space_group": "Pmm2", "property": "Bader charges", "method": {"name": "r²SCAN, with Bader's analysis of the density", "program": "our DFT code", "known_error": "In our tests on over 100 crystals, our DFT code's and VASP's mean charges of an element differed by 0.01 e in the median, and by about 0.3 e at most, in perchlorates, where our DFT code's match a calculation with all the electrons."}, "notes": ["Sites are numbered by element in the order of the structure's list, and are given only where an element's atoms differ by 0.05 e or more.", "A Bader charge is not an oxidation state: in a salt it's usually smaller, and in an alloy it also counts how the atoms share the space.", "Our own script averages the atoms' charges, and gives any maximum of the density on a bond between two like atoms of a non-metal or metalloid to those atoms.", "Electrons between the atoms, as in an electride, count as an atom's unless the density has a maximum there."], "structure": {"cell": {"a": 3.198, "b": 4.416, "c": 7.624}, "sites": [["Sc", "1a", 0, 0, 0], ["Sc", "1b", 0, 0.5, 0.4971], ["Zn", "1c", 0.5, 0, 0.667], ["Al", "1c", 0.5, 0, 0.3379], ["Al", "1d", 0.5, 0.5, 0.1648], ["Al", "1d", 0.5, 0.5, 0.8264]], "relaxed_in": "r²SCAN", "starting_structure": "a calculated one from the Alexandria database"}, "values": {"mean_charges_e": {"Sc": 1.38, "Zn": -1.51, "Al": -0.42}, "charges_of_unlike_sites_e": {"Al1": -0.36, "Al2": -0.83, "Al3": -0.05}, "mean_basin_volumes_Å3": {"Sc": 12.2, "Zn": 23.7, "Al": 19.9}}, "ground_state": {"method": "r²SCAN", "program": "our DFT code", "energy_above_hull_meV_per_atom": 11, "magnetic_order": "none"}, "notes_on_the_results": {"notes": ["The remaining notes are on the crystal's structure and ground state.", "Another structure of this formula, one built by analogy with a form of Zr₂ZnAl₃, in space group R-3m, lies 10 meV per atom below the crystal."]}, "run_times": {"this_property": ["Our DFT code, r²SCAN single point with Bader charges (6 atoms, 840 k-points): 35 s on 4 vCPUs (Intel Xeon)."]}}